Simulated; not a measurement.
{"property": "capture of carriers at a defect's level", "host": "zinc-blende GaAs", "formula": "GaAs", "space_group": "F-43m", "defect": "Be on a site of Ga next to a vacancy of As", "symbol": "Be_Ga–v_As", "level": "(+1/0)", "series": ["Capture at the levels of Be_Ga–v_As in zinc-blende GaAs", "Capture at the (+1/0) level of Be_Ga in zinc-blende GaAs, alone and with a neighbouring defect", "Capture at the (+1/0) level of v_As in zinc-blende GaAs, alone and with a neighbouring defect"], "method": "Every value is calculated by DFT, and not measured, in our plane-wave PAW DFT code. Each is under its method's name: the screened hybrid HSE06; DD-r²SCAN, which is r²SCAN with a share of 1/ε∞ = 0.086 of unscreened exact exchange; the middle-range hybrid HISS; or plain r²SCAN, whose gap is too narrow. The cell has 216 sites, on r²SCAN's lattice, with one mean-value k-point and smooth cutoffs centred on 300 eV (HSE06 and HISS) and 360 eV (DD-r²SCAN and r²SCAN). The defect's runs and the band edges take large frozen cores for As. Each charge's start came from a search of many sites, shapes and spins in r²SCAN and HSE06, on an earlier build. HSE06 relaxed those starts. To find two states that a downhill path joins, one charge's structure is then given the other charge and relaxed. Each method relaxed both states at those spins, and followed each along the line through the minima, with closed shells kept unpolarised. Lower electronic states were searched for at both minima's structures, and not at the other points. The points take a looser SCF tolerance than the default, which moved a test's energy by under 0.2 meV. Where the carrier leaves its orbital on the defect, the difference of the two curves is extended as a straight line. Levels have Kumagai and Oba's correction (Phys. Rev. B 89, 195205), and count from that method's own band edges. The ions beyond the cell are added, as a second vibration that a point charge displaces, to the relaxation energies, Huang–Rhys factors, light, barriers and cross-sections. Cross-sections follow Alkauskas, Yan and Van de Walle (Phys. Rev. B 90, 075202), on each method's anharmonic curves. All take HSE06's electron–phonon coupling with the bands within 26 meV of the edge, uncorrected for the cell's charge, and a point charge's Sommerfeld factor at HSE06's harmonic mean mass. That analysis is by our own code. There is no spin–orbit coupling, dispersion term, vibrational entropy or narrowing of the gap by vibrations.", "lab_check": {"result": "This kind missed most of the marks that were set before it was compared with measurements. Only its levels passed. The figures are HSE06's, mostly for Si, Ge and GaN, and no gate oxide or silicon nitride was checked.", "levels": "Passed in HSE06 and DD-r²SCAN, and missed in the other two. 55 of 57 were found, and missed by 0.13 eV on average (10% of the gap), and by up to 0.67. DD-r²SCAN's missed by 0.13, HISS's by 0.18 and r²SCAN's by 0.28. Differences within a host missed by 0.14 eV, which is 90% of their mean size, though those over 0.2 eV had the right sign in 93% of pairs. The only three in oxides (Ga₂O₃ and ZnO) were all about 0.4 eV too shallow (34 to 71% of their depth). HSE06's gaps of GaN and AlN are 8% too narrow, and the other hybrids' 5 to 16% too wide. Oxides' gaps may be further off.", "relaxation_energies": "Missed. 20 were too large by 0.17 eV on average (53% of the measured mean), as an offset and not a factor, and the other hybrids' were larger still. In GaN about 0.07 eV of that comes from how the measured ones are defined. Changes within a host were good to 28%, and those over 0.1 eV had the right sign in 96% of pairs. Ten phonon energies were 37% too low, largely as they leave out the ions beyond the cell.", "light": "Missed. All 16 energies were too low, by 0.45 eV on average (17%; DD-r²SCAN's missed by 12% and HISS's by 11%) and by up to 1.3 in ZnO, though changes over 0.2 eV within a host all had the right sign. Ten widths in GaN were within 11% on average, but their order was unreliable.", "cross_sections": "Missed badly. 30 of 44 got a value. The 16 that release under three times their relaxation energy were off by a median factor of 10, and by up to 10⁵. The other 14 were off by a median factor of about 6,000, and by up to 10¹⁰ or more, nearly all too low, as were all 7 at attractive centres.", "barriers": "Missed. The cross-sections' own had a value for only 11, which missed by 0.02 eV on average, or as much as their size. Of the 16 classical barriers on the curves, 8 were under 0.1 eV, and the rest were 0.12 to 2.3 eV. So a high barrier or a small cross-section here doesn't show that the real capture is slow."}, "known_error": "A random sample, of 69 levels of 25 defects, was repeated in HSE06 in a cell about twice as large, at one k-point. In gaps over 2 eV the levels moved by 0.3% of the gap on average, the relaxation energies by 1.5% of their mean and the barriers by 5% of theirs. In narrower gaps those were 1.3%, 7% and 27%, the last mostly in a few cases. Cross-sections typically moved under twofold, but at worst by over 10⁵ (in Ge). By the later, fuller set of those repeats, about one in nine distances between the minima, and one in seven Huang–Rhys factors, moved by 10% or more. Searching 26 crossings in all coordinates changed their barriers by about 20% of their mean, and lowered 5 by over 0.1 eV. In a small cell, VASP's HSE06 repeated 172 sums of the two relaxation energies to 0.3% of their mean in the wider gaps, and to 0.5% in the narrower. In one more it ended in another electronic state, and was 55% higher. A barrier that rests on an extended curve is rough. Searching 61 defects again, with three times the random moves, found a lower state at 7 of their 183 stable charges (4%).", "definitions": "Q is the mass-weighted distance along the straight line from the higher charge's minimum (x = 0) to the lower's (x = 1). A charge's relaxation energy is its energy at the other's structure above its own minimum. Its phonon energy is from the cell's curvature along Q about that minimum, and its Huang–Rhys factor counts the phonons in its relaxation. A barrier on the curves is the least classical energy at which the two states meet, with the carrier at its band's edge. Tunnelling or a crossing off the line can make a real activation energy far lower, and a repulsive centre's field adds to it. Marcus's is (released − λ)²/4λ, for the mean relaxation energy λ, where the two are within twofold. A capture is inverted if it releases more than the final charge's relaxation energy. Light's energies are vertical ones, between the level and that band's edge. They're given where they lie in the gap and both charges keep the carrier on the defect, and don't show that it glows. A width is at half height, for a Gaussian. It takes one vibration along the line for all those in the cell, and so is narrower than they would give wherever soft and stiff ones both take part. A cross-section is for direct capture by many phonons alone, into one final structure, and is the coefficient over √(3kT/m), with the density-of-states mass. It leaves out capture through excited or hydrogen-like states, other vibrations, Auger capture and light, so a real one can be far larger. The carrier is taken to be in its band, though many oxides trap holes by themselves. A host's atom between the sites, with an empty site beside it, has sometimes just swung aside by about 1 Å, with its bonds whole. A small v is a vacancy.", "notes_with_values_in_HSE06_unless_they_name_another_method": ["Some of these results are doubtful; see the notes after them."], "band_gap_eV": {"HSE06": 1.35, "DD-r²SCAN": 1.35, "HISS": 1.72, "r²SCAN": 0.96}, "level_above_valence_band_eV": {"HSE06": 0.08, "DD-r²SCAN": 0.14, "HISS": 0.4, "r²SCAN": -0.1}, "distance_between_the_minima_u½Å": {"HSE06": 9.49, "DD-r²SCAN": 9.39, "HISS": 9.54, "r²SCAN": 8.98}, "longest_move_of_an_atom_Å": {"HSE06": 0.85, "DD-r²SCAN": 0.85, "HISS": 0.87, "r²SCAN": 0.79}, "part_of_each_relaxation_energy_from_ions_beyond_the_cell_eV": 0.01, "states": [{"charge": 1, "net_spin_μB": 1, "structure_in_HSE06": "One Be lies 0.51 Å from a 4-fold site of Ga, with 3 As at 2.20 to 2.21 Å. A 4-fold site of As is empty, 2.96 Å from the Be.", "relaxation_is_a_rough_one_from_an_extended_curve_in": "HSE06, DD-r²SCAN, HISS and r²SCAN", "relaxation_energy_eV": {"HSE06": 0.7, "DD-r²SCAN": 0.68, "HISS": 0.88, "r²SCAN": 0.6}, "phonon_energy_meV": {"HSE06": 9, "DD-r²SCAN": 9, "HISS": 10, "r²SCAN": 9}, "Huang_Rhys_factor": {"HSE06": 74.0, "DD-r²SCAN": 71.0, "HISS": 84.0, "r²SCAN": 68.0}}, {"charge": 0, "net_spin_μB": 0, "structure_in_HSE06": "One Be lies 0.51 Å from a 4-fold site of Ga, with 3 As at 2.20 to 2.21 Å. A 4-fold site of As is empty, 2.97 Å from the Be. Of the host's other atoms, these have drawn together: Ga–Ga from 4.01 to 2.92 Å.", "relaxation_energy_eV": {"HSE06": 0.77, "DD-r²SCAN": 0.73, "HISS": 0.73, "r²SCAN": 0.69}, "phonon_energy_meV": {"HSE06": 13, "DD-r²SCAN": 13, "HISS": 12, "r²SCAN": 13}, "Huang_Rhys_factor": {"HSE06": 57.0, "DD-r²SCAN": 57.0, "HISS": 58.0, "r²SCAN": 54.0}}], "electron_capture": {"reaction": "Be_Ga–v_As(+1) + e⁻ → Be_Ga–v_As(0)", "centre": "attractive", "energy_released_eV": {"HSE06": 1.27, "DD-r²SCAN": 1.21, "HISS": 1.31, "r²SCAN": 1.06}, "barrier_on_the_curves_eV": {"HSE06": "not found, as the level stops moving", "DD-r²SCAN": "not found, as the level stops moving", "HISS": "not found, as the level stops moving", "r²SCAN": 0.17}, "Marcus's_barrier_eV": {"HSE06": 0.1, "DD-r²SCAN": 0.09, "HISS": 0.08, "r²SCAN": 0.07}, "emitted_light_eV": {"HSE06": 0.5, "DD-r²SCAN": 0.48, "HISS": 0.59, "r²SCAN": 0.38}, "its_width_at_0_K_eV": {"HSE06": 0.14, "DD-r²SCAN": 0.14, "HISS": 0.13, "r²SCAN": 0.14}, "doubts_on_the_cross_section": "An attractive centre often captures much faster through its hydrogen-like states.", "direct_multiphonon_cross_section_at_300_K_cm²": {"r²SCAN": 1.1e-16}, "in_HSE06": {"coupling_eV_per_u½Å": 0.016, "coupling_taken_at": "Be_Ga–v_As(+1)", "Sommerfeld_factor_at_300_K": 3.2}}, "hole_capture": {"reaction": "Be_Ga–v_As(0) + h⁺ → Be_Ga–v_As(+1)", "centre": "neutral", "energy_released_eV": {"HSE06": 0.08, "DD-r²SCAN": 0.14, "HISS": 0.4, "r²SCAN": -0.1}, "barrier_rests_on_an_extended_curve_in": "r²SCAN", "barrier_on_the_curves_eV": {"HSE06": 0.19, "DD-r²SCAN": 0.16, "HISS": 0.09, "r²SCAN": 0.25}, "Marcus's_barrier_eV": {"HSE06": 0.14, "DD-r²SCAN": 0.11, "HISS": 0.05, "r²SCAN": 0.22}, "absorbed_light_that_frees_the_carrier_eV": {"HSE06": 0.85, "DD-r²SCAN": 0.86, "HISS": 1.13, "r²SCAN": 0.58}, "direct_multiphonon_cross_section_at_300_K_cm²": {"HSE06": 5.7e-18, "DD-r²SCAN": 2.3e-17, "HISS": 3.1e-16, "r²SCAN": 3.2e-19}, "its_range_among_the_hybrids_in_decades": 1.7, "in_HSE06": {"coupling_eV_per_u½Å": 0.0056, "coupling_taken_at": "Be_Ga–v_As(+1)", "Sommerfeld_factor_at_300_K": 1.0, "coefficient_at_300_K_cm³_per_s": 8.8e-11, "cross_section_cm²": {"150 K": 8.1e-21, "450 K": 4.4e-17}, "its_activation_energy_near_300_K_eV": 0.16}}, "agreement_between_methods": {"the_level_lies": {"in the gap's lower half": "HSE06, DD-r²SCAN and HISS", "outside the gap": "r²SCAN"}, "the_electron's_capture_is": {"inverted": "HSE06, DD-r²SCAN, HISS and r²SCAN"}, "the_hole's_capture_is": {"not inverted": "HSE06, DD-r²SCAN, HISS and r²SCAN"}, "range_of_λ_among_the_hybrids_as_percent_of_its_mean": 13}, "atoms_in_HSE06": {"orbital_that_takes_the_carrier": "By Löwdin's projections at x = 0.5 and one k-point, which can make like atoms differ, it has 29% on Ga1 (mostly p), 21% on Ga2 (mostly p) and 5% on Ga3 (mostly p), and 15% on the half of the atoms that is furthest from the defect.", "bonds_and_near_distances_that_change_most_Å_from_+1_to_0": ["Ga2–Ga1 4.225 → 2.925", "Ga2–Be1 4.716 → 4.185", "Ga3–Ga2 4.627 → 4.099", "Ga1–Be1 4.405 → 4.185", "Ga2–As5 2.413 → 2.619", "Ga1–As4 2.460 → 2.619", "Ga2–As7 2.403 → 2.500", "Ga2–As8 2.404 → 2.501", "Ga1–As6 2.453 → 2.501"], "shortest_distances_between_a_vacancy's_neighbours_Å": ["Ga–Ga 4.23 → 2.92 (4.01 in the perfect crystal)", "Ga–Ga 4.28 → 4.10 (4.01 in the perfect crystal)", "Ga–Be 4.40 → 4.18 (4.01 in the perfect crystal)", "Ga–Ga 4.63 → 4.10 (4.01 in the perfect crystal)", "Ga–Be 4.72 → 4.18 (4.01 in the perfect crystal)", "Ga–Be 4.75 → 4.78 (4.01 in the perfect crystal)"], "columns": "atom | place at x = 0, in Å from the defect's middle | move to x = 1, in Å | moments at x = 0 and 1, in μB | Bader charges likewise", "nearest_atoms": ["Be1 | -0.85 0.86 0.85 | -0.01 0.00 0.01 | 0.02 0.00 | 1.56 1.56", "As1 | 0.77 1.91 1.91 | -0.01 0.00 0.01 | 0.01 0.00 | -1.14 -1.14", "As2 | -1.91 1.91 -0.77 | -0.01 0.00 0.00 | 0.01 0.00 | -1.14 -1.15", "As3 | -1.91 -0.77 1.91 | -0.01 0.01 0.01 | 0.00 0.00 | -1.13 -1.14", "Ga1 | 2.25 0.51 -2.26 | -0.35 -0.34 0.04 | 0.36 0.00 | 0.53 0.54", "Ga2 | -0.75 -2.46 -2.50 | 0.57 0.56 0.28 | 0.10 0.00 | 0.71 0.54", "Ga3 | 2.52 -2.49 0.78 | 0.00 -0.04 0.02 | 0.07 0.00 | 0.73 0.75", "As4 | 3.65 1.96 -0.84 | -0.17 -0.17 -0.07 | 0.04 0.00 | -0.80 -0.78", "As5 | -1.98 -3.68 -0.82 | 0.19 0.19 -0.09 | 0.01 0.00 | -0.80 -0.78", "As6 | 3.68 -0.87 -3.69 | -0.05 -0.01 0.01 | 0.06 0.00 | -0.80 -0.81", "As7 | -2.01 -0.80 -3.70 | 0.08 -0.03 0.05 | 0.01 0.00 | -0.80 -0.81", "As8 | 0.90 -3.71 -3.72 | -0.03 0.07 0.04 | 0.01 0.00 | -0.80 -0.81"]}, "curves_in_HSE06": {"columns": "x | Q in u½Å | the cell's energy in eV above its own minimum, of Be_Ga–v_As(+1) | of Be_Ga–v_As(0). Brackets mark a point that the curve leaves out, as one charge's electrons are changing their state there or before it, and a dash one that wasn't obtained.", "points": ["-1.41 | -13.40 | 2.197 | –", "-1.06 | -10.05 | 1.303 | (2.477)", "-0.71 | -6.70 | 0.562 | 1.758", "-0.35 | -3.35 | 0.129 | 1.184", "0.00 | 0.00 | 0.000 | 0.754", "0.12 | 1.19 | 0.014 | 0.624", "0.25 | 2.37 | 0.052 | 0.500", "0.38 | 3.56 | 0.113 | 0.382", "0.50 | 4.74 | 0.194 | 0.271", "0.62 | 5.93 | 0.288 | 0.170", "0.75 | 7.12 | (0.332) | 0.085", "0.88 | 8.30 | (0.283) | 0.024", "1.00 | 9.49 | (0.259) | 0.000", "1.31 | 12.44 | (0.509) | 0.254", "1.45 | 13.79 | (0.916) | 0.662", "1.60 | 15.20 | (1.738) | 1.485", "1.73 | 16.39 | (2.955) | 2.702"]}, "host_crystal": {"primitive_cell_Å": ["2.8340 -2.8341 0.0000", "-2.8340 0.0000 -2.8340", "2.8340 2.8341 0.0000"], "supercell_matrix": [[3, 6, 3], [3, 0, 3], [3, 0, -3]], "nearest_image_Å": 17, "means_over_directions_in_r²SCAN": {"optical_permittivity": 11.67, "static_permittivity": 13.6, "mean_longitudinal_optical_phonon_meV": 36}, "masses_of_one_band_and_valley_in_HSE06": {"electron": {"density_of_states": 0.061, "harmonic_mean": 0.061}, "hole": {"density_of_states": 0.58, "harmonic_mean": 0.13}}}, "notes_on_the_results": {"notes_with_values_in_HSE06_unless_they_name_another_method": ["This Be_Ga–v_As(+1) lies 0.03 eV above the lowest that was found at that charge, though at one k-point that may only reflect how it's turned. The level between the two charges' lowest states is at 0.08 eV from the valence band's edge.", "Be_Ga–v_As(+1) is never the lowest charge (a negative U), by at least 0.22 eV: +2 and 0 are equal at 0.30 eV from the valence band's edge.", "This Be_Ga–v_As(0) lies 0.03 eV above the lowest that was found at that charge, though at one k-point that may only reflect how it's turned. The level between the two charges' lowest states is at 0.08 eV from the valence band's edge.", "When the lowest Be_Ga–v_As(0) was given a hole, a carrier stayed spread over the cell as it relaxed.", "In HSE06, DD-r²SCAN and HISS the level stops moving along the line before it reaches the conduction band. An excited state, which an extended curve may follow, or other motions could still take it there, so this doesn't show that electrons are captured slowly.", "In HSE06, DD-r²SCAN, HISS and r²SCAN an atom moves by over 0.6 Å, so one straight vibration describes the change only roughly.", "In r²SCAN the level lies outside the gap, so one of the two charges would give up its carrier to a band.", "In this host bonds that should be equal can come out slightly unequal. "]}, "run_times": ["HSE06 relaxation and search for lower electronic states in our DFT code, 4 runs (215 atoms): 24 to 39 s each on one H100.", "HSE06 in our DFT code: both charges' relaxations, the points of both curves, and the searches for lower electronic states (215 atoms): 290 s on one H100.", "HSE06 relaxation of the perfect supercell, and band edges in the primitive cell, in our DFT code (216 atoms): 13 s on one H200.", "HSE06 electron–phonon couplings with the band edges in our DFT code (215 atoms): 133 s on one H100.", "DD-r²SCAN in our DFT code: both charges' relaxations, the points of both curves, and the searches for lower electronic states (215 atoms): 454 s on one H100.", "DD-r²SCAN relaxation of the perfect supercell, and band edges in the primitive cell, in our DFT code (216 atoms): 17 s on one H100.", "HISS in our DFT code: both charges' relaxations, the points of both curves, and the searches for lower electronic states (215 atoms): 434 s on one H100.", "HISS relaxation of the perfect supercell, and band edges in the primitive cell, in our DFT code (216 atoms): 24 s on one H100.", "r²SCAN in our DFT code: both charges' relaxations, the points of both curves, and the searches for lower electronic states (215 atoms): 4,623 s on 32 vCPUs (Intel Xeon Platinum 8488C).", "r²SCAN relaxation of the perfect supercell, and band edges in the primitive cell, in our DFT code (216 atoms): 34 s on 32 vCPUs (AMD EPYC)."]}